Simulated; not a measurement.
{"formula": "AlTa2Te4", "space_group": "P2_1/c", "property": "band gap", "method": {"name": "HSE06, without phonons or spin–orbit coupling, but for the values that name the coupling", "program": "dft", "known_error": "In our tests HSE06 closed several narrow gaps, of up to 0.3 eV, and an optical one of 0.75 eV. A zero can also be false where the real crystal has a lower symmetry."}, "notes": ["The calculation keeps the crystal's symmetry, so it could miss a gap that needs orbitals or charges to order, or atoms to pair."], "structure": {"cell": {"a": 6.464, "b": 8.104, "c": 14.854, "beta": 107.92}, "sites": [["Al", "4e", 0.25, 0.1243, 0.2506], ["Ta", "4e", 0.148, 0.0359, 0.7495], ["Ta", "4e", 0.3526, 0.7154, 0.7504], ["Te", "4e", 0.0631, 0.2374, 0.3801], ["Te", "4e", 0.1199, 0.7348, 0.38], ["Te", "4e", 0.38, 0.5134, 0.1194], ["Te", "4e", 0.4361, 0.0124, 0.1204]], "relaxed_in": "r²SCAN+rVV10", "starting_structure": "a guess, made by putting other elements into another crystal's structure, and relaxing or resizing it with learned potentials"}, "values": {"band_gap_eV": 0.0, "band_gap_with_spin_orbit_eV": 0.0}, "ground_state": {"method": "r²SCAN+rVV10", "program": "dft", "energy_above_hull_meV_per_atom": 0, "band_gap_eV": 0.0, "band_gap_with_spin_orbit_eV": 0.0, "magnetic_order": "none"}, "notes_on_the_results": {"notes": ["When HSE06 is made self-consistent with spin–orbit coupling, there is still no gap.", "The remaining notes are on the crystal's structure and ground state.", "The ground state's Fermi level lies about 0.7 eV below a gap of about 0.5 eV, with 4 holes between them for every 28 atoms."]}, "run_times": {"this_property": ["HSE06 single point with band energies (28 atoms, 16 k-points, bands at 7 k-points): 77 s on 32 vCPUs (AMD EPYC).", "HSE06 single point (28 atoms, 16 k-points): 42 s on 32 vCPUs (AMD EPYC).", "r²SCAN+SOC single point with band energies (28 atoms, 40 k-points, with a search for the band edges over many further k-points): 3.8 min on 16 vCPUs (AMD EPYC).", "HSE06+SOC single point with band energies (28 atoms, 16 k-points, bands at 3 k-points): 18 min on 16 vCPUs (Intel Xeon).", "r²SCAN single point (28 atoms, 18 k-points): 24 s on 4 vCPUs (AMD EPYC).", "r²SCAN single point (28 atoms, 120 k-points): 29 s on 16 vCPUs (AMD EPYC).", "r²SCAN single point with band energies (28 atoms, 72 k-points, bands at 110 k-points): 52 s on 16 vCPUs (AMD EPYC).", "Together these used 7.2 vCPU-hours."]}}